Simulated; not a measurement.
{"formula": "RhIrGe2", "space_group": "Pmn2_1", "property": "electric field gradients and quadrupole couplings", "method": {"name": "r²SCAN", "program": "dft", "known_error": "These runs use's own PAW data, which differ from the ground state's."}, "notes": ["The gradients are for atoms at rest. Vzz is the tensor's principal value of largest size. A coupling is the size of eQVzz/h, for the isotope's tabulated quadrupole moment Q (Stone, IAEA, INDC(NDS)-0833, 2021). A site's number counts its element's sites in the structure's order.", "Spin–orbit coupling is left out, which can move the gradients at and beside Ir. In our tests it moved some heavy elements' by next to nothing, and Bi's in Bi₂Se₃ by over half."], "caution": "Some of these results are doubtful; see the notes after them.", "structure": {"cell": {"a": 3.466, "b": 5.615, "c": 6.323}, "sites": [["Rh", "2a", 0, 0.2469, 0], ["Ir", "2a", 0, 0.7461, 0.0862], ["Ge", "2a", 0, 0.0566, 0.366], ["Ge", "2a", 0, 0.5561, 0.7201]], "relaxed_in": "r²SCAN", "starting_structure": "a calculated one from the Open Quantum Materials Database"}, "values": {"sites": {"Rh": {"Vzz_1e21_V_per_m2": 7.27, "asymmetry": 0.5}, "Ir": {"Vzz_1e21_V_per_m2": 20.8, "asymmetry": 0.43, "Vzz_axis": "along a", "isotope": "191Ir", "quadrupole_coupling_size_MHz": 411, "highest_NQR_line_MHz": 212}, "Ge1": {"Vzz_1e21_V_per_m2": -9.15, "asymmetry": 0.32, "isotope": "73Ge", "quadrupole_coupling_size_MHz": 43.4, "highest_NQR_line_MHz": 7.17}, "Ge2": {"Vzz_1e21_V_per_m2": -6.03, "asymmetry": 0.02, "isotope": "73Ge", "quadrupole_coupling_size_MHz": 28.6, "highest_NQR_line_MHz": 4.76}}}, "ground_state": {"method": "r²SCAN", "program": "dft", "energy_above_hull_meV_per_atom": 0, "magnetic_order": "none"}, "notes_on_the_results": {"notes": ["By Löwdin's projections in the DFT code, Ir's d orbitals hold 8.10 electrons, and dxy + dx²−y² − (dxz + dyz)/2 − dz² is −0.08, with z along the axis of Vzz. These counts move charge from anions to cations, so they compare only between sites with like neighbours, and to about 0.03 electron. A positive imbalance makes Vzz more positive, but uneven p orbitals, which aren't counted, often outweigh it.", "The gradient at Ir is less sure than the known error says.", "At Rh, Ge1 and Ge2, a coarser mesh of k-points may change the gradient by up to a quarter, or by 0.04 × 10²¹ V/m² where it is small."]}, "run_times": {"this_property": ["r²SCAN single point with electric field gradients (8 atoms, 3,240 k-points): 5.4 min on 4 vCPUs (Intel Xeon).", "r²SCAN single point with electric field gradients on a coarser k-mesh as a check (8 atoms, 1,456 k-points): 53 s on 4 vCPUs (Intel Xeon).", "r²SCAN single point (8 atoms, 672 k-points): 54 s on 4 vCPUs (AMD EPYC).", "Together these used 29 vCPU-minutes."]}}